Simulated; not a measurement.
{"formula": "AgCu2SnF8", "space_group": "C2/m", "property": "Bader charges", "method": {"name": "r²SCAN+U (U = 3 eV on Cu), with Bader's analysis of the density", "program": "our DFT code", "known_error": "In our tests on over 100 crystals, our DFT code's and VASP's mean charges of an element differed by 0.01 e in the median, and by about 0.3 e at most, in perchlorates, where our DFT code's match a calculation with all the electrons."}, "notes": ["A Bader charge is not an oxidation state: in a salt it's usually smaller, and in an alloy it also counts how the atoms share the space.", "Our own script averages the atoms' charges, and gives any maximum of the density on a bond between two like atoms of a non-metal or metalloid to those atoms.", "Electrons between the atoms, as in an electride, count as an atom's unless the density has a maximum there.", "The values leave out spin–orbit coupling.", "The remaining notes are on the crystal's structure and ground state.", "r²SCAN+U can choose the wrong magnetic order, or give one to a crystal that really has none."], "caution": "The crystal's structure or ground state is in some doubt; see the notes after the results.", "structure": {"cell": {"a": 7.09, "b": 6.799, "c": 7.127, "beta": 100.35}, "sites": [["Ag", "2a", 0, 0, 0], ["Cu", "4i", 0.4762, 0, 0.7761], ["Sn", "2c", 0, 0, 0.5], ["F", "4i", 0.2846, 0, 0.5319], ["F", "4i", 0.3199, 0, 0.0042], ["F", "8j", 0.0189, 0.2023, 0.7016]], "relaxed_in": "r²SCAN+U (U = 3 eV on Cu)", "starting_structure": "a calculated one from the Alexandria database"}, "values": {"mean_charges_e": {"Ag": 0.81, "Cu": 1.16, "Sn": 2.82, "F": -0.74}, "mean_basin_volumes_Å3": {"Ag": 20.5, "Cu": 11.9, "Sn": 9.4, "F": 14.4}}, "ground_state": {"method": "r²SCAN+U", "program": "our DFT code", "energy_above_hull_meV_per_atom": 106, "magnetic_order": "ferromagnetic"}, "notes_on_the_results": {"notes": ["The remaining notes are on the crystal's structure and ground state.", "The ground state's Fermi level lies about 0.3 eV above a gap of about 0.9 eV, with 1 electron between them for every 12 atoms, and about 0.2 eV below a gap of about 0.4 eV, with 1 hole between them for every 12 atoms.", "The crystal comes out as a metal with its U, which suits insulators: a U favours moments, and an order of charges or orbitals that would open a gap can be missed."]}, "run_times": {"this_property": ["Our DFT code, r²SCAN+U single point with Bader charges (12 atoms, 600 k-points, spin-polarised): 63 s on 16 vCPUs (AMD EPYC)."]}}